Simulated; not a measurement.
{"formula": "CuMgP2O7", "space_group": "P-1", "property": "electric field gradients and quadrupole couplings", "method": {"name": "r²SCAN+U (U = 3 eV on Cu)", "program": "dft", "known_error": "In our tests on 74 crystals, none a known magnet or with a U, 83 quadrupole couplings lay typically 10% from the measured ones, but small ones can be far off, and in four salts with nearly degenerate d orbitals Fe's Mössbauer splittings were mostly 1.6 to 3 times too large."}, "notes": ["The gradients are for atoms at rest. Vzz is the tensor's principal value of largest size. A coupling is the size of eQVzz/h, for the isotope's tabulated quadrupole moment Q (Stone, IAEA, INDC(NDS)-0833, 2021). A site's number counts its element's sites in the structure's order.", "The gradients are those of the magnetic state, whose order, uneven filling of the orbitals or slight distortion can give a site a gradient or an asymmetry that the structure's symmetry forbids. Where it makes a site's atoms differ, the largest is given. An NQR line leaves out the hyperfine field of that order, which would split it.", "The remaining notes are on the crystal's structure and ground state.", "In our tests on ten oxides and oxychlorides of divalent Cu, the gap in r²SCAN with a U missed measured ones by 0.4 eV on average, and was from 1.0 too narrow to 0.4 too wide.", "r²SCAN+U can choose the wrong magnetic order, or give one to a crystal that really has none."], "caution": "The crystal's structure or ground state is in some doubt; see the notes after the results.", "values": {"sites": {"Cu": {"Vzz_1e21_V_per_m2": -17.4, "asymmetry": 0.1, "Vzz_axis": "at 84° to its shortest bond (to O)", "isotope": "63Cu", "quadrupole_coupling_size_MHz": 92.3, "highest_NQR_line_MHz": 46.2}, "Mg": {"Vzz_1e21_V_per_m2": 1.98, "asymmetry": 0.27, "isotope": "25Mg", "quadrupole_coupling_size_MHz": 9.54, "highest_NQR_line_MHz": 2.82}, "P1": {"Vzz_1e21_V_per_m2": 7.07, "asymmetry": 0.27}, "P2": {"Vzz_1e21_V_per_m2": 4.35, "asymmetry": 0.27}, "O1": {"Vzz_1e21_V_per_m2": 9.31, "asymmetry": 0.45, "isotope": "17O", "quadrupole_coupling_size_MHz": 5.76, "highest_NQR_line_MHz": 1.67}, "O2": {"Vzz_1e21_V_per_m2": 10.4, "asymmetry": 0.43, "isotope": "17O", "quadrupole_coupling_size_MHz": 6.45, "highest_NQR_line_MHz": 1.87}, "O3": {"Vzz_1e21_V_per_m2": 9.15, "asymmetry": 0.75, "isotope": "17O", "quadrupole_coupling_size_MHz": 5.67, "highest_NQR_line_MHz": 1.56}, "O4": {"Vzz_1e21_V_per_m2": 9.72, "asymmetry": 0.52, "isotope": "17O", "quadrupole_coupling_size_MHz": 6.02, "highest_NQR_line_MHz": 1.72}, "O5": {"Vzz_1e21_V_per_m2": 13.5, "asymmetry": 0.34, "isotope": "17O", "quadrupole_coupling_size_MHz": 8.38, "highest_NQR_line_MHz": 2.46}, "O6": {"Vzz_1e21_V_per_m2": 8.9, "asymmetry": 0.49, "isotope": "17O", "quadrupole_coupling_size_MHz": 5.51, "highest_NQR_line_MHz": 1.58}, "O7": {"Vzz_1e21_V_per_m2": 9.28, "asymmetry": 0.4, "isotope": "17O", "quadrupole_coupling_size_MHz": 5.75, "highest_NQR_line_MHz": 1.67}}}, "structure": {"cell": {"a": 6.111, "b": 6.265, "c": 7.138, "alpha": 69.35, "beta": 76.2, "gamma": 80.93}, "sites": [["Cu", "2i", 0.1645, 0.0918, 0.2785], ["Mg", "2i", 0.4428, 0.2841, 0.6961], ["P", "2i", 0.1022, 0.6395, 0.173], ["P", "2i", 0.3389, 0.79, 0.7338], ["O", "2i", 0.1296, 0.2514, 0.8613], ["O", "2i", 0.1095, 0.3935, 0.3087], ["O", "2i", 0.1501, 0.9494, 0.6433], ["O", "2i", 0.2395, 0.7851, 0.231], ["O", "2i", 0.2487, 0.6239, 0.9548], ["O", "2i", 0.4496, 0.6299, 0.6141], ["O", "2i", 0.5075, 0.9367, 0.7506]], "relaxed_in": "r²SCAN+U (U = 3 eV on Cu)", "starting_structure": "a calculated one from the Alexandria database"}, "ground_state": {"method": "r²SCAN+U", "program": "dft", "energy_above_hull_meV_per_atom": 28, "magnetic_order": "antiferromagnetic"}, "notes_on_the_results": {"notes": ["By Löwdin's projections, Cu's d orbitals hold 9.21 electrons, and dxy + dx²−y² − (dxz + dyz)/2 − dz² is −0.71, with z along the axis of Vzz. These counts move charge from anions to cations, so they compare only between sites with like neighbours, and to about 0.03 electron. A positive imbalance makes Vzz more positive, but uneven p orbitals, which aren't counted, often outweigh it.", "The remaining notes are on the crystal's structure and ground state.", "The crystal lies 28 meV per atom above another structure of this formula, one from the Materials Project in space group P-1 too but with its atoms arranged differently.", "The electrons with a U may settle in several states, and this is the lowest that a search found in this cell."]}, "run_times": {"this_property": ["r²SCAN+U single point with electric field gradients (44 atoms, 84 k-points, spin-polarised): 60 s on 16 vCPUs (AMD EPYC).", "r²SCAN+U single point (44 atoms, 84 k-points, spin-polarised): 76 s on 16 vCPUs (AMD EPYC).", "Together these used 36 vCPU-minutes."]}}